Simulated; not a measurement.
{"formula": "Ba2CaTe3", "space_group": "P-3m1", "property": "point defect", "of": {"defect": "Eu on Ca's site"}, "method": {"name": "r²SCAN+rVV10 supercell at one k-point, searched from several starting structures in PBEsol, corrected for its size, and set against HSE06's band edges", "program": "VASP 6.6.1, with our DFT code for the band edges and the permittivity, and pydefect 0.10.1 for the correction", "known_error": "Levels of a 4f shell weren't checked against measurement, but in r²SCAN Eu's lay 1.1 and 2.9 eV nearer the valence band, in two crystals, than an empirical model of spectra puts them; formation energies were 0.5 eV off for Schottky and Frenkel pairs, nearly all in halides, and a like calculation of neutral oxygen vacancies was 0.8 eV off."}, "notes": ["Charges from +1 to −1 were calculated, in a supercell of 48 atoms whose images lie 9.6 Å apart. There, at one mean-value k-point, away from Γ, VASP relaxed ten defect structures with PBEsol, and then, with r²SCAN+rVV10, the best at each charge that the defect held. A relaxation stops, often at its first step in the second functional, once it is predicted to gain under 4 meV more in the first or 8 meV in the second, and that gain is counted. One that runs out of steps may have up to 50 meV left. The size correction (after Kumagai and Oba) uses a static permittivity of 11.4 to 11.5 by axis.", "Where Eu has a partly filled d or f shell, its levels are less sure, since r²SCAN misplaces such a shell. Spin–orbit coupling is left out, though it is strong in the f shell of Eu.", "Each charge's spin was set by Hund's rule. Only the nearest neighbours are listed, so longer bonds may be left out.", "The remaining notes are on the crystal's structure and ground state.", "The gap in r²SCAN+rVV10 is typically 20 to 30% too narrow, by our tests.", "With spin–orbit coupling a gap in r²SCAN+rVV10 is usually too narrow, so it needn't be nearer the real one than the gap without."], "structure": {"cell": {"a": 4.797, "c": 11.804}, "sites": [["Ba", "2d", "1/3", "2/3", 0.3227], ["Ca", "1a", 0, 0, 0], ["Te", "1b", 0, 0, 0.5], ["Te", "2d", "1/3", "2/3", 0.8551]], "relaxed_in": "r²SCAN+rVV10", "starting_structure": "a calculated one from the Open Quantum Materials Database"}, "values": {"host_band_gap_eV": 2.18, "stable_charges": [1, 0], "transition_levels": [{"charges": "+1/0", "above_valence_band_eV": 0.56, "below_conduction_band_eV": 1.62}], "formation_energy_with_fermi_level_at_valence_band_top_eV": {"+1": -0.61, "0": -0.05}, "formation_energy_with_fermi_level_in_mid_gap_eV": -0.05, "growth_for_these_energies": {"favours_the_defect": "most", "chemical_potentials_from_elements_at_0_K_eV": {"Eu": -0.09, "Ca": 0.0}, "in_equilibrium_with": ["the phases into which the crystal would decompose, in its place", "solid CaTe from the Materials Project", "solid EuTe from the Materials Project"]}, "unpaired_electrons": {"+1": 6, "0": 7}, "capture_of_a_carrier": {"charge_before": 1, "captures": "electron", "zero_phonon_line_eV": 1.62, "relaxation_energy_eV": 0.15, "mean_phonon_energy_meV": 16, "huang_rhys_factor": 9.0, "classical_barrier_to_nonradiative_capture_eV": 3.66, "emission_peak_if_radiative_eV": 1.47, "emission_width_at_300_K_eV": 0.21}}, "ground_state": {"method": "r²SCAN+rVV10", "program": "our DFT code", "energy_above_hull_meV_per_atom": 24, "magnetic_order": "none"}, "notes_on_the_results": {"notes": ["Aligned by the mean electrostatic potential, HSE06's valence-band top lies 0.25 eV below r²SCAN+rVV10's, and its conduction-band bottom 0.19 eV above r²SCAN+rVV10's, whose gap is 1.73 eV with the supercell's settings. These values leave out spin–orbit coupling, which narrows the ground state's gap by 0.24 eV. Unless it is said below, a deep level stays put while those edges move, so its depth changes by that edge's shift.", "At a charge of +1, with six unpaired electrons and 94% of the atoms' spin on one Eu, it has 6 Te at 3.24 Å, where Ca had 6 Te at 3.26 Å. At a charge of 0, with seven unpaired electrons and 99% of the atoms' spin on one Eu, it has 6 Te at 3.29 Å, where Ca had 6 Te at 3.26 Å.", "These energies put the crystal 24 meV per atom above its competing phases of other formulas, which is within the functional's error, so it is taken as level with them, which narrows the chemical potentials' range or fixes them.", "At a charge of +1 the defect can capture an electron from the conduction-band bottom, which frees 1.62 eV. The atoms then move, by 2.0 amu^½ Å in mass-weighted distance, and give 0.15 eV to phonons, so the emission peaks at 1.47 eV. Of that relaxation, 0.04 eV is the correction for the cell's size, mostly for the ions' polarisation beyond it. The motion and its forces are only those within the cell. By the forces that set off that motion, the phonons' mean energy is 16 meV, and so the Huang–Rhys factor is 9.0. That makes the band 0.12 eV wide at half its height in the cold, and 0.21 eV at 300 K. The two states' parabolas cross 3.7 eV up, which is the classical barrier to capture without light. Any error in HSE06's gap passes into these energies. Stiff modes rule the phonons' mean energy, so the Huang–Rhys factor is a lower bound. This isn't the light of a transition within Eu's own d or f shells, which wasn't calculated. In our tests in GaN, this method's emission peaks were 0.15 to 0.9 eV too low.", "With the Fermi level less than 0.61 eV above the valence-band top its energy is below zero, so it would form until it had pushed the Fermi level back. When neutral it costs about nothing, so it mixes freely with the host."]}, "run_times": {"this_property": ["Our DFT code, r²SCAN single point, 2 runs (6 atoms): 6 s (50 k-points) and 13 s (243 k-points) on 4 vCPUs (AMD EPYC).", "Our DFT code, r²SCAN single point with band energies, 2 runs (6 atoms, 50 k-points): 10 s (bands at 20 k-points) and 15 s (bands at 52 k-points) on 4 vCPUs (AMD EPYC).", "Our DFT code, HSE06 single point with band energies (6 atoms, 50 k-points, bands at 1 k-point): 29 s on 16 vCPUs (AMD EPYC).", "Our DFT code, r²SCAN single point with band energies (6 atoms, 72 k-points, bands at 4 k-points): 6 s on 4 vCPUs (AMD EPYC).", "Our DFT code, r²SCAN DFPT Γ-point phonons, permittivity and Born charges with their ground state (6 atoms, 72 k-points, further k-points of its own for the field's response): 21 s on 16 vCPUs (AMD EPYC).", "pydefect, finite-size charge corrections, 11 runs: 2 to 3 s each on 4 vCPUs, summing to 27 s.", "Its runs, timed or not, include those on the perfect crystal, and any on an element, but not those behind its hull of competing phases."]}}